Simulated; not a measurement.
{"formula": "In2TiO5", "space_group": "Pnma", "property": "refractive index and optical absorption", "method": {"name": "r²SCAN by independent particles, moved to HSE06's gap, without excitons, local fields, phonons or spin–orbit coupling", "program": "dft", "known_error": "In our tests on 54 crystals with direct gaps over 1.2 eV, it missed the refractive index measured below the gap by 3% on average, while Abbe numbers were about a quarter too high, and absorption near the edge was often only half the measured."}, "notes": ["The onsets share the error of HSE06's gap. In our tests on 25 oxides of early transition metals to which it gave 2 to 4 eV, HSE06 missed the measured gap, mostly an edge of absorption, by 0.4 eV on average, and was usually too wide.", "The remaining notes are on the crystal's structure and ground state.", "The gap in r²SCAN is typically 20 to 30% too narrow, by our tests."], "structure": {"cell": {"a": 7.278, "b": 3.5, "c": 14.955}, "sites": [["In", "4c", 0.1, 0.25, 0.0835], ["In", "4c", 0.1725, 0.25, 0.7395], ["Ti", "4c", 0.1088, 0.25, 0.4221], ["O", "4c", 0.241, 0.25, 0.3195], ["O", "4c", 0.3464, 0.25, 0.4957], ["O", "4c", 0.3714, 0.25, 0.1487], ["O", "4c", 0.4265, 0.25, 0.9545], ["O", "4c", 0.4391, 0.25, 0.6756]], "relaxed_in": "r²SCAN", "starting_structure": "a calculated one from the Materials Project"}, "values": {"refractive_index_at_long_wavelengths": 2.13, "electronic_permittivity": 4.55, "refractive_index_at_589_nm": 2.2, "refractive_index_at_589_nm_by_polarisation": {"along a": 2.16, "along b": 2.27, "along c": 2.17}, "birefringence_at_long_wavelengths": 0.107, "birefringence_at_589_nm": 0.113, "abbe_number": 24, "onset_of_direct_absorption_at_1_per_μm_eV": 3.89, "onset_above_band_gap_eV": 0.19, "onset_of_direct_absorption_at_10_per_μm_eV": 4.8, "direct_absorption_at_589_nm_per_μm": 0, "efficiency_of_an_ideal_solar_cell_0.5_μm_thick_by_direct_absorption_percent": 0.2}, "ground_state": {"method": "r²SCAN", "program": "dft", "energy_above_hull_meV_per_atom": 0, "magnetic_order": "none"}, "notes_on_the_results": {"notes": ["Every transition is moved up by 0.95 eV, which makes the least direct gap 3.72 eV, as in HSE06. The band gap in HSE06 is 3.69 eV, and without phonons nothing is absorbed between the two.", "The transition across r²SCAN's least direct gap, at Γ, is weak: its Kane energy 2|p|²/m is 0.74 eV, as a mean over polarisations (0.00 along a, 0.00 along b and 2.2 along c). That is summed over the 3 transitions within about 0.03 eV of the lowest. The first transition at that point whose mean Kane energy is 1 eV or more lies 0.14 eV higher.", "Some polarisation reaches 1 per μm at 3.78 eV, and at 4.41 eV all of them do, a spread of 0.63 eV. By axis, it is first reached at 3.87 eV along a, 4.41 eV along b and 3.78 eV along c.", "Up to 11 eV, the mean ε₂, smoothed, has peaks of 5.8 at 5.6 eV and 5.0 at 8.2 eV."]}, "run_times": {"this_property": ["HSE06 single point with band energies (32 atoms, 30 k-points, bands at 3 k-points): 3.6 min on 16 vCPUs (AMD EPYC).", "r²SCAN single point with independent-particle optics, 2 runs (32 atoms, 40 k-points): 37 s (1 k-point for the optics, 68 empty bands) and 16 min (107 empty bands) on 4 vCPUs (AMD EPYC).", "Together these used 2.0 vCPU-hours."]}}